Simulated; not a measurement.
{"step": "CH3CHCHC* → CH3CCHC* + H*", "face": "θ-CuAl₂(101)", "about": "Part of a network of reactions for the thermal atomic layer deposition of CuAl2 on itself. The slab was cut from the crystal at rev-vdW-DF2's lattice (a = 6.044, c = 4.870 Å), and is 6.3 Å thick, with its lowest 42% of atoms held and Al and Cu outermost. In rev-vdW-DF2 its surface energy is 20% above that of the lowest face that was tried, (001), at chemical potentials midway between those of the film's equilibria with its two neighbouring solids. In rev-vdW-DF2's tests of this slab with Cl, CO and an adatom, a finer k-mesh than the energies' moved an energy of adsorption by up to 0.03 eV (2.5%), a wider cell (where the site was the same) by 0.01 eV (1.1%), and more held layers by 0.11 eV (10.4%), where the percentages are of those energies' mean size. By rev-vdW-DF2's static energies this ending would take up more Al even at the film's Al-poor limit, so a lone fragment here binds to a face that would probably be partly covered. The film is taken to be this form of the crystal, though it may grow in another, or be amorphous.", "method": "Plane-wave PAW DFT in our DFT code. rev-vdW-DF2 made the structures and vibrations, from starts that learned potentials proposed, and r²SCAN+rVV10, optB88-vdW and RPBE are single points on those structures. optB88-vdW is close kin to rev-vdW-DF2, so their agreement shows little, and RPBE has no dispersion, so it binds large fragments too weakly. A star marks what is adsorbed. Each fragment is alone in its cell on a clean face, where a film that grows is crowded and rough. Energies are electronic, with no zero-point energy unless they say so. The slab is Al48Cu24, with its lowest 30 atoms held, in a cell of 1.41 nm² by 22.5 Å, with a dipole correction. Its k-mesh is 2×2 shifted for structures and 3×3 shifted for energies, which are extrapolated from a Gaussian smearing of 0.2 eV. Each energy had a search for lower electronic states. rev-vdW-DF2's also tested for a magnet, and the other methods have spin only where it found one. Wavenumbers are with the slab held still, so by the reduced mass the stretch of a bond to one of its atoms is too low, by up to about half where that atom is much the lighter. Reactants and products are each at their lowest found, and apart, from runs that aren't among those timed here. Atoms count as bonded within 1.22 times the sum of their covalent radii plus 0.1 Å, and hollows of different stacking aren't told apart.", "search": "The learned potential PET-MAD began 18 scans and 40 guesses with the bonds half made, and refined the lowest, which it also tried at 24 other places. Another learned potential climbed from 32 copies of the lowest tops. DFT tried 4 of the lowest paths, and a lower one may exist. Moves between sites and conformers are taken to be faster than the step. One calculator jumped between all these structures, which is the likely cause of any warning on its trajectory's energy.", "known_errors": ["Against 15 barriers of small molecules on Ru, Rh, Ir and NiAl, derived from measurements (three are those of functionals that match molecular beams, one of them RPBE), the mean absolute error was 0.41 eV (46% of the mean size) in rev-vdW-DF2, 0.50 (55%) in r²SCAN+rVV10, 0.35 (39%) in optB88-vdW and 0.16 (18%) in RPBE. On average rev-vdW-DF2 put the 7 from the gas 0.56 eV (77%) too low, the 5 splittings on the surface 0.29 eV (31%) too low and the 3 recombinations 0.28 eV (22%) too high. In rev-vdW-DF2, 29 differences between them of over 0.2 eV (0.87 on average) were 58% off, and 86% had the right sign. So rev-vdW-DF2 missed our pass mark (0.2 eV and 25%, with differences under 50% off and 85% right in sign). RPBE met it. Trends between faces are barely tested. No measured case had a halogen, a precursor or a large ligand, or was on Mo or a silicide.", "A random 162 steps were searched again on PET-MAD alone, about three times as hard and from another seed. In rev-vdW-DF2 its top was over 0.1 eV lower (about 14% of a typical barrier) in 24, and that much higher in 11. Only 10 of the lower ones were converged saddles that lead to the products, and those were at most 0.5 eV lower.", "As a test of the program alone, VASP made r²SCAN+rVV10 single points on the same structures for 1099 steps of smaller fragments without spin. Its barriers differed from our DFT code's by a mean 0.004 eV (0.6% of their mean size), and by at most 0.03."], "outcome": "The top is a saddle that was converged on DFT's forces, with a negative curvature along its mode. DFT relaxations from its two sides gave the structures before and after it. Those could stop at 0.05 eV/Å, so either may be a shelf and no true minimum.", "top_above_the_reactants_eV": {"rev-vdW-DF2": 1.06, "r²SCAN+rVV10": 1.13, "optB88-vdW": 1.09, "RPBE": 1.2, "range": "0.14 eV, 12% of their mean size (0.07 eV without RPBE)"}, "reaction_energy_eV": {"rev-vdW-DF2": 0.02, "r²SCAN+rVV10": -0.03, "optB88-vdW": 0.02, "RPBE": 0.19, "range": "0.22 eV, of values near zero (0.05 eV without RPBE)", "signs": "too near zero to tell"}, "rates": {"about": "By transition-state theory, at kT/h over the highest in free energy of the top and the two sides, with no tunnelling, diffusion or count of equivalent paths. Where two fragments meet, a constant is per site, and is to be multiplied by both coverages. The adsorbate's atoms vibrate harmonically on a rigid slab, with imaginary modes and those under 50 cm⁻¹ raised to that, which understates the entropy of what is loosely bound.", "°C": [200, 300, 400], "forward": {"rev-vdW-DF2_zero_point_change_to_the_top_eV": -0.2, "rev-vdW-DF2_prefactor_over_the_top_at_300_°C_per_s": "1.2e+13", "log10_rate_constant_per_s": {"rev-vdW-DF2": [3.8, 5.5, 6.7], "r²SCAN+rVV10": [3.1, 4.9, 6.2], "optB88-vdW": [3.5, 5.3, 6.5], "RPBE": [2.4, 4.4, 5.7], "range": [1.4, 1.1, 1.0], "range_without_RPBE": [0.7, 0.6, 0.5]}}, "backward": {"rev-vdW-DF2_zero_point_change_to_the_top_eV": -0.06, "rev-vdW-DF2_prefactor_over_the_top_at_300_°C_per_s": "1.8e+13", "log10_rate_constant_per_s": {"rev-vdW-DF2": [2.8, 4.7, 6.0], "r²SCAN+rVV10": [1.5, 3.6, 5.1], "optB88-vdW": [2.5, 4.4, 5.8], "RPBE": [3.2, 5.0, 6.3], "range": [1.7, 1.4, 1.2], "range_without_RPBE": [1.3, 1.1, 0.9]}}}, "in_rev-vdW-DF2": {"apart": {"CH3CHCHC*": "C to 2 Al and 1 Cu; C to 1 Cu; C to 1 Al", "CH3CCHC*": "C to 3 Al; C to 1 Cu; C to 1 Al and 1 Cu", "H*": "H to 1 Al and 1 Cu"}, "along_the_path": {"before": {"eV_against_the_top_on_the_structures_mesh": -0.89, "parting_C4–H5_Å": 1.1, "bonded": "C to 3 Al; C to 1 Al"}, "top": {"eV_against_the_top_on_the_structures_mesh": 0.0, "parting_C4–H5_Å": 1.56, "bonded": "C to 3 Al; C to 1 Al; H to 1 Al and 1 Cu"}, "after": {"eV_against_the_top_on_the_structures_mesh": -0.98, "parting_C4–H5_Å": 3.37, "bonded": "C to 3 Al; C to 1 Cu; C to 1 Al and 1 Cu; H to 1 Al and 1 Cu"}}, "at_the_top": {"bonds_to_the_slab_Å": {"C1–Al(s)": [2.01, 2.03, 2.09], "C4–Al(s)": [1.97], "H5–Cu(s)": [1.76], "H5–Al(s)": [1.99]}, "own_bonds_Å": {"C1–C2": 1.44, "C2–H3": 1.11, "C2–C4": 1.41, "C4–C6": 1.51, "C6–H7": 1.1, "C6–H8": 1.1, "C6–H9": 1.1}, "bader_charge_e": -2.56, "bader_charges_e": {"C1": -1.78, "C2": -0.06, "H3": 0.01, "C4": -0.66, "H5": -0.12, "C6": 0.03, "H7": 0.01, "H8": 0.01, "H9": 0.0}, "work_function_eV": {"clean": 4.6, "with_it": 4.34}, "d_band_centre_of_the_bonded_atoms_when_clean_eV": -3.3, "largest_move_of_a_slab_atom_Å": 0.93, "wavenumbers_cm-1": "1039i 86 133 164 212 245 325 397 422 480 642 776 826 918 948 1027 1084 1137 1243 1344 1362 1429 1434 2913 2918 2975 2983", "structure_Å": "C1 0.00 0.00 0.11; C2 0.81 0.36 1.24; H3 0.74 -0.30 2.13; C4 1.55 1.55 1.42; H5 0.49 2.60 0.95; C6 2.13 1.87 2.78; H7 2.08 2.95 2.98; H8 3.19 1.59 2.83; H9 1.60 1.35 3.59; Al(s) 0.88 -0.24 -1.77; Al(s) -1.20 1.46 -0.58; Al(s) -1.07 -1.72 -0.06; Al(s) 2.10 2.50 -0.21; Cu(s) -0.14 3.68 -0.28"}}, "notes_on_the_results": {"doubts": ["The top moves an atom of the slab by 0.93 Å, so it doesn't simply lie on the face as that was cut."]}, "run_times": ["a search for a fragment's poses with the learned potential PET-MAD (81 atoms): 701 s on 16 vCPUs (Intel Xeon).", "a search for a step's saddles with the learned potential PET-MAD (81 atoms): 479 s on 16 vCPUs (AMD EPYC).", "rev-vdW-DF2 search for a saddle and its ends in our DFT code, with the learned potential PET-MAD choosing the steps, 2 runs (81 atoms): 504 to 681 s each on 16 vCPUs (AMD EPYC, Intel Xeon).", "rev-vdW-DF2 relaxation of a slab in our DFT code (72 atoms): 53 s on 16 vCPUs (Intel Xeon).", "rev-vdW-DF2 single point on a slab in our DFT code, with a search for lower electronic states, 3 runs (72 to 81 atoms): 18 to 506 s each on 16 vCPUs (AMD EPYC, Intel Xeon).", "r²SCAN+rVV10 single point on a slab in our DFT code, with a search for lower electronic states, 2 runs (72 to 81 atoms): 152 to 153 s each on 16 vCPUs (AMD EPYC, Intel Xeon).", "optB88-vdW single point on a slab in our DFT code, with a search for lower electronic states, 2 runs (72 to 81 atoms): 28 to 71 s each on 16 vCPUs (AMD EPYC, Intel Xeon).", "RPBE single point on a slab in our DFT code, with a search for lower electronic states, 2 runs (72 to 81 atoms): 21 to 58 s each on 16 vCPUs (AMD EPYC).", "searches for saddles and their ends with a learned potential, and not DFT (81 atoms): 27 s on one shared H100.", "rev-vdW-DF2 force constants of an adsorbate by finite differences in our DFT code, 2 runs (81 atoms): 358 to 418 s each on 16 vCPUs (AMD EPYC)."]}